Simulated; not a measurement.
{"formula": "Ba2GaGeAs", "space_group": "P2_1/m", "property": "electric field gradients and quadrupole couplings", "method": {"name": "r²SCAN+rVV10", "program": "dft", "known_error": "These runs use's own PAW data, which differ from the ground state's."}, "notes": ["The gradients are for atoms at rest. Vzz is the tensor's principal value of largest size. A coupling is the size of eQVzz/h, for the isotope's tabulated quadrupole moment Q (Stone, IAEA, INDC(NDS)-0833, 2021). A site's number counts its element's sites in the structure's order."], "caution": "Some of these results are doubtful; see the notes after them.", "structure": {"cell": {"a": 7.968, "b": 4.389, "c": 9.876, "beta": 106.4}, "sites": [["Ba", "2e", 0.2054, 0.25, 0.4162], ["Ba", "2e", 0.2348, 0.25, 0.9549], ["Ga", "2e", 0.5192, 0.25, 0.7397], ["Ge", "2e", 0.6517, 0.25, 0.2967], ["As", "2e", 0.8298, 0.25, 0.8241]], "relaxed_in": "r²SCAN+rVV10", "starting_structure": "a guess, made by putting other elements into a structure that a learned potential had relaxed, and scaling its cell"}, "values": {"sites": {"Ba1": {"Vzz_1e21_V_per_m2": 13.1, "asymmetry": 0.42, "isotope": "137Ba", "quadrupole_coupling_size_MHz": 74.6, "highest_NQR_line_MHz": 38.3}, "Ba2": {"Vzz_1e21_V_per_m2": -6.22, "asymmetry": 0.59, "isotope": "137Ba", "quadrupole_coupling_size_MHz": 35.5, "highest_NQR_line_MHz": 18.8}, "Ga": {"Vzz_1e21_V_per_m2": 12.0, "asymmetry": 0.26, "isotope": "69Ga", "quadrupole_coupling_size_MHz": 49.8, "highest_NQR_line_MHz": 25.2}, "Ge": {"Vzz_1e21_V_per_m2": 3.81, "asymmetry": 0.99, "isotope": "73Ge", "quadrupole_coupling_size_MHz": 18.0, "highest_NQR_line_MHz": 2.76}, "As": {"Vzz_1e21_V_per_m2": -12.3, "asymmetry": 0.94, "Vzz_axis": "along b", "isotope": "75As", "quadrupole_coupling_size_MHz": 92.3, "highest_NQR_line_MHz": 52.6}}}, "ground_state": {"method": "r²SCAN+rVV10", "program": "dft", "energy_above_hull_meV_per_atom": 87, "magnetic_order": "none"}, "notes_on_the_results": {"notes": ["By Löwdin's projections in the DFT code, As's p orbital along the axis of Vzz holds 1.41 electrons, and the two across it 1.23 each on average. These counts move charge from anions to cations, so they compare only between sites with like neighbours, and to about 0.03 electron. In our tests an imbalance of under 0.2 electron followed the gradient poorly.", "At Ba1, Ba2, Ga and Ge, a coarser mesh of k-points may change the gradient by up to a quarter, or by 0.04 × 10²¹ V/m² where it is small.", "Where the asymmetry is near 1, Vzz's sign and axis say little.", "The remaining notes are on the crystal's structure and ground state.", "The ground state's bands, in r²SCAN+rVV10, touch or overlap only slightly, and that functional can close a real gap."]}, "run_times": {"this_property": ["r²SCAN+rVV10 single point with electric field gradients (10 atoms, 1,260 k-points): 2.6 min on 16 vCPUs (Intel Xeon).", "r²SCAN+rVV10 single point with electric field gradients on a coarser k-mesh as a check (10 atoms, 576 k-points): 2.3 min on 4 vCPUs (Intel Xeon).", "r²SCAN+rVV10 single point (10 atoms, 120 k-points): 13 s on 16 vCPUs (AMD EPYC).", "Together these used 55 vCPU-minutes."]}}